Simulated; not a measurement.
{"material": "amorphous Hf₇₃Zr₁₈Si₉ oxide", "family": "amorphous high-κ oxides", "design": {"base": "Hf", "second": "Si", "second_percent": 9, "third": "Zr", "third_percent": 18, "fourth": null, "fourth_percent": 0, "nitrogen": 0}, "nominal_atomic_percent": {"Hf": 24.33, "O": 66.67, "Si": 3.0, "Zr": 6.0}, "method": "The learned potential PET-MAD-S 1.6 cooled 6 melts of about 100 atoms (starting temperature 3800 to 4400 K) at 84 to 98 K/ps, with its pressure corrected to DFT's, to 45% of their starting temperature, and then to 300 K in a few ps. r²SCAN+rVV10 then relaxed each glass's atoms and volume at 0 K. Springs kept the hot anions from pairing. So fast a quench leaves more disorder than a real glass has, and the composition may really crystallise or unmix. VASP then calculated the cells in r²SCAN+rVV10 at one k-point, without spin. A cell counts as relaxed if no force is over 0.15 eV/Å. A learned potential proposes how the ions follow a strain or a field, and directions in which it slides are pinned. That can leave one cell's modulus a fifth too high. The moduli are Voigt's averages, an upper bound. Neighbours are counted within 1.32 times the cation's usual distance to its three nearest anions, and their means are over the cations. The mean bond length averages each kind of bond's median. The formation energy is from the elements' crystals and molecules, whose runs had their own cutoff and k-meshes, with no correction. The electrons' responses are plain r²SCAN's. The spectrum is of independent electrons on a finer mesh, with the empty bands raised by HSE06's shift. Tauc's line is fitted where α is 30,000 to 200,000 per cm, and no gap is given where it ends well below the cells' lowest transitions. The index is at 633 nm, from ε∞ in a finite field, with that spectrum's dispersion.", "check_against_measurements": {"summary": "Against measurements on dense films and bulk glasses of oxides and oxynitrides, this method's mean error, and its root-mean-square error in a change, were: density 1% low and 5% (45 cases); Young's modulus 18% low and 21% (29 cases); index 1% high and 3% (34 cases); dielectric constant κ 3% low and 37% (76 cases); Tauc gap 13% low and 23% (31 cases, and 1 with no value). Over amorphous materials of all sorts, they were 1% high and 2% for 50 bond lengths, and 1% high and 13% for 53 coordination numbers. No formation energy or thermal conductivity was compared.", "properties": {"density": {"bar": "met", "least_change_taken_as_resolved": "12%"}, "Young's modulus": {"bar": "missed, with an error in a change of 21% (23% among films), against a bar of 11% and 64% for predicting no change", "least_change_taken_as_resolved": "26%"}, "refractive index": {"bar": "missed, with an error in a change of 4.1% among films, against a bar of 3.5% and 19% for predicting no change", "least_change_taken_as_resolved": "7%"}, "dielectric constant κ": {"bar": "missed, with an error in a change of 37% (45% among films), against a bar of 15% and 90% for predicting no change", "least_change_taken_as_resolved": "57%"}, "Tauc gap": {"bar": "missed, with an error in a change of 23%, against a bar of 9% and 39% for predicting no change", "least_change_taken_as_resolved": "26%"}, "mean bond length": {"bar": "missed, with an error in a change of 2.7% among films, against a bar of 2% and 22% for predicting no change", "least_change_taken_as_resolved": "4%"}, "mean coordination number": {"bar": "missed, with an error in a change of 13% (15% among films), against a bar of 10% and 69% for predicting no change", "least_change_taken_as_resolved": "17%"}}}, "density_g_per_cm3": {"mean": 8.08, "standard_error": 0.112, "cells": 6}, "youngs_modulus_gpa": {"mean": 133.217, "standard_error": 6.826, "cells": 6}, "refractive_index": {"mean": 2.04, "standard_error": 0.002, "cells": 4}, "static_dielectric_constant": {"mean": 17.406, "standard_error": 0.484, "cells": 4}, "tauc_gap_ev": {"mean": 5.497, "standard_error": 0.027, "cells": 4}, "mean_coordination": {"mean": 6.206, "standard_error": 0.092, "cells": 6}, "mean_bond_length_angstrom": {"mean": 2.084, "standard_error": 0.006, "cells": 6}, "formation_energy_ev_per_atom": {"mean": -3.628, "standard_error": 0.005, "cells": 6}, "reuss_lower_bound_on_youngs_modulus_gpa": 112.811, "neighbours": {"Hf": {"O": {"number": 6.407, "median_distance_angstrom": 2.103}}, "O": {"Hf": {"number": 2.334, "median_distance_angstrom": 2.103}, "Si": {"number": 0.181, "median_distance_angstrom": 1.631}, "Zr": {"number": 0.588, "median_distance_angstrom": 2.147}}, "Si": {"O": {"number": 4.0, "median_distance_angstrom": 1.631}}, "Zr": {"O": {"number": 6.5, "median_distance_angstrom": 2.147}}}, "spectrum": {"note": "Near and below the gap it includes the defect states that so fast a quench leaves.", "photon_energy_ev": [4.5, 5.0, 5.5, 6.0, 6.5, 7.0, 7.5, 8.0, 8.5], "epsilon_2": [0.0, 0.0, 0.031, 0.395, 1.433, 2.819, 4.112, 4.924, 5.185]}, "notes_on_the_results": {"remarks": ["HSE06's highest filled and lowest empty levels at Γ, which may be a defect's, lie 5.45, 5.38, 5.41, 5.32 eV apart in the cells. It puts the six levels on each side of the gap 1.13 eV further apart, on average, than r²SCAN does.", "Tauc's line is fitted to the cells' mean r²SCAN spectrum of independent electrons, raised by that much, where α is 30,000 to 200,000 cm⁻¹. α first reaches 10,000 cm⁻¹ at 5.65 eV and 100,000 cm⁻¹ at 6.25 eV.", "The cells' own indices are 2.040, 2.036, 2.044, 2.041, and those cells' mean density is 7.916 g/cm³."]}, "run_times": ["melt and quench on the learned potential PET-MAD-S 1.6 (with VASP's single points, to correct its pressure), 6 runs (99 to 102 atoms): 3,534 to 7,330 s each on 4 vCPUs (AMD EPYC, Intel Xeon).", "r²SCAN+rVV10 relaxation in VASP, 6 runs (99 to 102 atoms): 289 to 482 s each on 16 vCPUs (AMD EPYC).", "r²SCAN response to a field in VASP, 4 runs (99 to 102 atoms): 1,174 to 1,686 s each on 16 vCPUs (AMD EPYC, Intel Xeon).", "r²SCAN+rVV10 force constants in VASP, 4 runs (99 to 102 atoms): 431 to 867 s each on 16 vCPUs (AMD EPYC, Intel Xeon).", "r²SCAN+rVV10 elastic constants in VASP, 6 runs (99 to 102 atoms): 836 to 1,173 s each on 16 vCPUs (AMD EPYC, Intel Xeon).", "HSE06 levels in VASP, 4 runs (99 to 102 atoms): 216 to 299 s each on 16 vCPUs (AMD EPYC, Intel Xeon).", "r²SCAN optical spectrum in VASP, 4 runs (99 to 102 atoms): 720 to 858 s each on 16 vCPUs (AMD EPYC)."]}